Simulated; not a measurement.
{"formula": "Mn2O3", "space_group": "R-3", "property": "band gap", "method": {"name": "HSE06, without phonons or spin–orbit coupling", "program": "dft", "known_error": "In our tests on 44 magnetic insulators of 3d metals, HSE06 missed the measured gap, mostly an edge of absorption, by 0.7 eV on average, and was usually too wide."}, "notes": ["HSE06 can hold up moments and open a false gap in a compound that is really a metal, as many with one d electron or a mixed valence are.", "The remaining notes are on the crystal's structure and ground state.", "A real form can lie above another if it is made at high pressure or temperature. DFT can also misrank two forms, as r²SCAN puts rutile above anatase, and hcp Co above bcc.", "r²SCAN+U can choose the wrong magnetic order, or give one to a crystal that really has none."], "caution": "The crystal's structure or ground state is in some doubt; see the notes after the results.", "values": {"band_gap_eV": 1.38, "gap_type": "direct", "valence_top_at": "Γ", "conduction_bottom_at": "Γ", "least_direct_gap_eV": 1.38, "sizes_of_the_largest_moments_within_atomic_spheres_μB": {"Mn": 4.49}}, "measured": ["Measured on Mn2O3 (ζ, perovskite, P-1): band gap 0.45 eV (direct).", "Measured on Mn2O3 (Pbca): ordered moment 3.3 μB (for Mn, 2 K, neutron powder diffraction).", "Measured on Mn2O3 (Pbca): ordered moment 4.2 μB (for Mn, 2 K, neutron powder diffraction).", "Measured on Mn2O3 (Pbca): ordered moment 3.5 μB (for Mn, 2 K, neutron powder diffraction)."], "structure": {"cell": {"a": 10.358, "c": 25.872}, "sites": [["Mn", "3a", 0, 0, 0], ["Mn", "3b", 0, 0, 0.5], ["Mn", "6c", 0, 0, 0.1125], ["Mn", "6c", 0, 0, 0.2659], ["Mn", "6c", 0, 0, 0.3847], ["Mn", "9d", 0.5, 0, 0.5], ["Mn", "9e", 0.5, 0, 0], ["Mn", "18f", 0.0013, 0.4986, 0.7516], ["Mn", "18f", 0.0108, 0.5044, 0.3735], ["Mn", "18f", 0.0186, 0.5063, 0.8727], ["O", "18f", 0.0087, 0.1512, 0.4302], ["O", "18f", 0.0124, 0.1546, 0.6601], ["O", "18f", 0.0125, 0.1648, 0.1487], ["O", "18f", 0.0084, 0.1519, 0.9336], ["O", "18f", 0.0372, 0.4054, 0.6938], ["O", "18f", 0.0369, 0.2942, 0.5241], ["O", "18f", 0.0413, 0.228, 0.7746], ["O", "18f", 0.044, 0.252, 0.2734]], "relaxed_in": "r²SCAN+U (U = 1.7 eV on Mn)", "starting_structure": "a measured one from the Crystallography Open Database"}, "ground_state": {"method": "r²SCAN+U", "program": "dft", "energy_above_hull_meV_per_atom": 64, "band_gap_eV": 0.18, "magnetic_order": "ferrimagnetic"}, "notes_on_the_results": {"notes": ["Both edges belong to the majority spin.", "The remaining notes are on the crystal's structure and ground state.", "The crystal lies 64 meV per atom above another structure of this formula, a measured one (COD 9007520) in space group Pbca."]}, "run_times": {"this_property": ["HSE06 single point with band energies, 2 runs (80 atoms, 9 k-points, spin-polarised): 1.9 min (bands at 1 k-point) and 3.3 min (bands at 4 k-points) on 32 vCPUs (AMD EPYC)."]}}